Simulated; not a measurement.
{"material": "amorphous SiO₂/largely crystalline HfO₂ with an oxide layer of 75% Dy and 25% Ti", "family": "dipole layers between amorphous silica and largely crystalline hafnia", "design": {"dopant": "Dy", "codopant": "Ti", "share": 25}, "added_cations_1e14_per_cm2": {"Dy": 5.44, "Ti": 1.81}, "method": "Learned potentials made this structure. NEP89 quenched the two films, and PET-MAD relaxed them, and then, with every mass set to 25 u, melted the middle of the stack at 5000 K, held it at 3200 K for 4.5 ps, cooled it to 1400 K in 9 ps and then to 100 K, and relaxed it. r²SCAN in our DFT code at 500 eV (PAW, Γ point, dipole correction) then relaxed it for up to 12 steps, towards 0.12 eV/Å. Atoms tagged 0 stayed where the potentials put them, and those tagged 2 moved as one body. The undoped stacks' and crystalline oxides' values were calculated beforehand in our DFT code, with the same PAW files. A threshold shift is the vacuum step of a blank, which is the same stack with a layer of HfO₂, less this stack's. The learned potential is poor for open 4f shells, so it melted Y in place of Dy, and only the DFT relaxation tells the two apart. There Dy is trivalent, with its 4f electrons held in the core, so their levels are left out of the gap.", "check_against_measurements": "This method missed its check: for six elements, differences between mean shifts were 0.32 V off, where 0.25 was allowed and predicting no change gives 0.44. That supports a large change's direction, and not its size. The other quantities are unchecked. Measured with Dy alone, in other stacks: about −0.25 V from a 1 nm cap, of which an unknown share reached the interface (Van Elshocht et al., Journal of Vacuum Science and Technology B 27, 209, 2009). Measured with Ti alone, in other stacks: about +0.25 V for 1 nm of its oxide (Maeng et al., Applied Physics Letters 96, 082905, 2010).", "limits": "There is no silicon channel, gate metal or fixed charge, and the layer was put at the interface by hand. The potentials have no explicit long-range electrostatics. PET-MAD's energies favour large dipoles more than r²SCAN's do, so it probably exaggerates differences between layers. The slab's free faces can set its gap. The melt's height is fixed by an assumed volume for each oxide, which the added thickness mostly repeats.", "note": "This is one small glass. Its step scatters from glass to glass by 0.6 to 1.2 V, depending on the layer, so only the mean of many is a prediction. A state's shares are as our DFT code divides it among the atoms, and another division would give other shares.", "caution": "Some of these results are doubtful; see the notes after them.", "zero_of_the_shifts": "The blank only adds HfO₂ to HfO₂, which should shift nothing, yet its vacuum step lies 0.26 ± 0.05 V from that of the stack with no layer, for an unknown cause. So the zero of these shifts is unsure by about that much, and those from the blank were mostly more negative than the measured ones. This layer's mean shift is negative from the blank and positive from the stack with no layer, so the calculation doesn't show which way it moves a threshold.", "threshold_shift_of_all_cells_V": {"mean": -0.188, "standard_error": 0.069, "cells": 127, "mean_from_the_stack_with_no_layer": 0.077}, "r2SCAN": {"vacuum_step_hafnia_less_silica_eV": -0.429, "slab_gap_eV": 3.01, "highest_filled_state_shares": {"O": 0.95, "Si": 0.0, "Hf": 0.05, "Dy": 0.0, "Ti": 0.0}, "lowest_empty_state_shares": {"O": 0.21, "Si": 0.01, "Hf": 0.0, "Dy": 0.01, "Ti": 0.77}, "threshold_shift_V": -0.578, "largest_force_left_eV_per_angstrom": 0.112, "dopants": {"Dy": {"effective_coordination_number": 5.18, "oxygen_bond_angstrom": 2.275, "share_of_its_oxygens_on_Si": 0.41, "share_of_its_oxygens_on_Hf": 0.63}, "Ti": {"effective_coordination_number": 4.77, "oxygen_bond_angstrom": 1.91, "share_of_its_oxygens_on_Si": 0.27, "share_of_its_oxygens_on_Hf": 0.73}}, "Si_O_Si_bridges": 43, "oxygens_on_one_Si": 10, "O_O_bonds": 0}, "structure_from_the_learned_potentials": {"cell_angstrom": [10.5, 10.5, 29.0], "elements": "O Si O Si O O O O O O Si O Si O O O O Si O Si O O O Si O O Si O O O O Si Si Si O O Si O Si O O O O O O O Si Si Si O Si O Si Si O Si O O O O Si O Si Si O O O O O O Si O O Hf O O Hf Hf Hf Hf O Hf O O Hf O Hf Hf Hf Hf O Hf O O O Hf O O Hf Hf O O O O O O O O O O O Hf Hf O O O O O Hf O Hf Hf O Hf Hf O O O Hf O O O O O O O Hf O O O O O O O O Dy O O O Dy O O O Dy Ti O Dy O O Dy O O Ti Dy O", "tags": "011100111010010010100100011001100000111000110001110100000111101111111011211212222112122221111221122112222122121211212221211211122221121111121211111111111111111111111", "positions_angstrom": [[3.092, 1.121, 7.514], [2.381, 9.677, 10.76], [5.187, 6.174, 9.857], [8.238, 8.299, 10.433], [2.183, 6.984, 5.722], [3.866, 6.94, 7.763], [1.176, 10.434, 11.705], [9.634, 8.314, 9.588], [4.713, 1.548, 13.138], [9.058, 6.115, 8.432], [4.89, 0.084, 12.311], [5.565, 9.463, 7.355], [1.804, 0.98, 8.479], [1.818, 5.983, 12.586], [3.583, 2.873, 5.7], [0.832, 9.074, 6.361], [9.098, 3.537, 10.531], [8.568, 6.41, 6.921], [2.078, 10.023, 9.217], [7.041, 9.083, 7.917], [3.903, 4.361, 7.997], [7.449, 9.838, 14.275], [1.005, 6.893, 8.034], [4.42, 4.039, 6.482], [9.868, 6.897, 6.032], [7.673, 6.818, 10.651], [7.675, 1.117, 11.25], [9.535, 0.22, 5.353], [8.294, 2.97, 7.982], [3.767, 10.435, 11.142], [4.781, 9.324, 13.248], [8.001, 0.454, 5.886], [0.483, 0.132, 6.088], [3.167, 1.306, 5.908], [6.786, 10.088, 5.148], [8.024, 4.979, 6.299], [1.872, 6.492, 11.089], [6.561, 5.121, 12.111], [9.247, 3.185, 12.112], [7.524, 7.674, 7.163], [7.779, 2.079, 5.707], [0.487, 0.898, 7.534], [7.13, 9.071, 9.526], [9.275, 4.457, 13.07], [7.997, 10.326, 7.415], [5.934, 3.531, 6.689], [3.774, 6.914, 6.119], [7.879, 3.256, 9.493], [3.617, 2.22, 14.258], [6.682, 4.506, 14.87], [7.532, 3.424, 6.631], [2.764, 5.705, 9.977], [3.947, 5.738, 8.87], [5.308, 9.598, 5.758], [4.627, 8.132, 5.407], [0.841, 7.464, 6.51], [4.285, 0.281, 5.341], [7.082, 1.943, 10.006], [9.239, 0.706, 10.785], [2.282, 8.106, 11.063], [0.304, 1.196, 11.048], [4.343, 5.45, 5.654], [10.299, 6.878, 9.14], [6.537, 5.667, 10.582], [6.913, 4.514, 9.518], [2.748, 9.072, 15.523], [9.472, 5.909, 17.832], [0.354, 6.263, 10.502], [8.01, 2.146, 12.522], [1.712, 0.873, 5.276], [8.26, 8.692, 13.489], [1.188, 1.795, 9.794], [3.809, 3.051, 21.846], [6.225, 7.237, 18.495], [5.497, 5.656, 19.765], [9.01, 8.297, 23.8], [2.633, 7.413, 16.656], [10.306, 3.046, 23.428], [2.395, 8.299, 22.328], [5.058, 3.047, 23.43], [6.53, 10.047, 22.038], [3.46, 0.33, 16.554], [4.681, 3.43, 18.467], [9.059, 6.546, 21.842], [0.697, 9.779, 18.682], [9.009, 1.299, 23.8], [10.306, 6.546, 23.428], [10.308, 10.046, 23.429], [7.643, 1.296, 22.325], [8.25, 4.342, 16.397], [4.217, 6.778, 17.887], [2.793, 2.705, 18.844], [0.527, 3.595, 18.839], [9.058, 10.045, 21.843], [3.76, 8.299, 23.804], [6.46, 3.898, 19.237], [2.316, 1.12, 20.138], [3.76, 4.803, 23.804], [2.394, 4.8, 22.329], [3.439, 6.357, 19.74], [8.331, 3.273, 18.161], [0.951, 4.797, 23.85], [3.76, 1.3, 23.803], [9.01, 4.798, 23.801], [1.281, 6.548, 22.039], [6.613, 5.04, 17.498], [9.06, 3.047, 21.842], [6.203, 8.296, 23.848], [9.987, 0.972, 18.65], [6.532, 3.046, 22.04], [7.074, 7.797, 16.757], [5.058, 10.046, 23.429], [10.272, 1.91, 16.73], [5.304, 10.326, 15.97], [6.202, 1.296, 23.851], [1.698, 6.478, 18.406], [1.281, 3.047, 22.041], [1.281, 10.049, 22.04], [7.644, 4.796, 22.325], [2.547, 4.212, 17.194], [2.393, 1.298, 22.329], [9.36, 6.622, 19.769], [2.704, 8.28, 20.26], [7.643, 8.297, 22.325], [3.833, 9.973, 19.703], [2.649, 4.612, 20.164], [1.787, 1.563, 17.295], [3.809, 10.048, 21.845], [5.057, 6.546, 23.428], [6.53, 6.546, 22.038], [3.81, 6.55, 21.844], [8.156, 4.758, 20.22], [2.675, 9.414, 18.009], [0.952, 8.297, 23.852], [8.212, 2.378, 15.835], [5.328, 8.801, 19.284], [9.267, 2.63, 19.757], [4.068, 6.61, 15.444], [7.482, 1.897, 20.125], [0.952, 1.296, 23.852], [10.363, 8.314, 19.616], [6.202, 4.796, 23.85], [7.74, 7.631, 19.776], [1.125, 6.306, 15.874], [7.293, 7.351, 13.702], [4.621, 4.608, 16.371], [9.719, 8.494, 14.178], [10.435, 3.86, 16.174], [0.167, 2.362, 12.198], [5.523, 8.356, 14.994], [10.397, 0.891, 15.142], [8.466, 8.937, 11.896], [2.676, 0.962, 14.654], [1.018, 4.855, 14.178], [7.604, 5.452, 13.66], [4.632, 2.42, 15.556], [9.272, 7.598, 16.274], [8.878, 5.793, 15.096], [4.129, 1.002, 18.374], [1.036, 9.885, 14.346], [2.823, 3.584, 14.045], [6.432, 0.219, 11.738], [0.928, 4.958, 17.594], [6.625, 1.28, 14.886], [0.225, 9.136, 16.915]]}, "structure_after_r2SCAN": {"cell_angstrom": [10.5, 10.5, 29.0], "elements": "O Si O Si O O O O O O Si O Si O O O O Si O Si O O O Si O O Si O O O O Si Si Si O O Si O Si O O O O O O O Si Si Si O Si O Si Si O Si O O O O Si O Si Si O O O O O O Si O O Hf O O Hf Hf Hf Hf O Hf O O Hf O Hf Hf Hf Hf O Hf O O O Hf O O Hf Hf O O O O O O O O O O O Hf Hf O O O O O Hf O Hf Hf O Hf Hf O O O Hf O O O O O O O Hf O O O O O O O O Dy O O O Dy O O O Dy Ti O Dy O O Dy O O Ti Dy O", "tags": "011100111010010010100100011001100000111000110001110100000111101111111011211212222112122221111221122112222122121211212221211211122221121111121211111111111111111111111", "positions_angstrom": [[3.092, 1.121, 7.514], [2.453, 9.618, 10.693], [5.185, 6.132, 9.875], [8.268, 8.255, 10.409], [2.183, 6.984, 5.722], [3.866, 6.94, 7.763], [1.297, 10.389, 11.66], [9.651, 8.301, 9.542], [4.825, 1.382, 13.001], [9.058, 6.115, 8.432], [5.016, -0.079, 12.21], [5.565, 9.463, 7.355], [1.804, 0.98, 8.479], [1.897, 5.94, 12.555], [3.583, 2.873, 5.7], [0.832, 9.074, 6.361], [9.132, 3.486, 10.499], [8.568, 6.41, 6.921], [2.089, 10.001, 9.17], [7.041, 9.083, 7.917], [3.903, 4.361, 7.997], [7.637, 9.73, 14.208], [1.005, 6.893, 8.034], [4.42, 4.039, 6.482], [9.868, 6.897, 6.032], [7.671, 6.785, 10.599], [7.773, 1.029, 11.209], [9.535, 0.22, 5.353], [8.294, 2.97, 7.982], [3.889, 10.286, 11.037], [4.946, 9.14, 13.118], [8.001, 0.454, 5.886], [0.483, 0.132, 6.088], [3.167, 1.306, 5.908], [6.786, 10.088, 5.148], [8.024, 4.979, 6.299], [1.886, 6.455, 11.064], [6.652, 5.062, 12.109], [9.32, 3.104, 12.063], [7.524, 7.674, 7.163], [7.779, 2.079, 5.707], [0.487, 0.898, 7.534], [7.157, 9.055, 9.522], [9.396, 4.379, 13.002], [7.997, 10.326, 7.415], [5.934, 3.531, 6.689], [3.774, 6.914, 6.119], [7.886, 3.215, 9.497], [3.75, 2.026, 14.14], [6.929, 4.32, 14.826], [7.532, 3.424, 6.631], [2.745, 5.66, 9.938], [3.947, 5.738, 8.87], [5.308, 9.598, 5.758], [4.627, 8.132, 5.407], [0.841, 7.464, 6.51], [4.285, 0.281, 5.341], [7.144, 1.87, 9.994], [9.336, 0.635, 10.76], [2.313, 8.053, 10.996], [0.396, 1.128, 11.045], [4.343, 5.45, 5.654], [10.308, 6.861, 9.138], [6.548, 5.625, 10.59], [6.902, 4.456, 9.533], [3.197, 8.811, 15.448], [9.762, 5.627, 17.721], [0.353, 6.245, 10.505], [8.088, 2.062, 12.488], [1.712, 0.873, 5.276], [8.45, 8.569, 13.466], [1.244, 1.791, 9.794], [4.198, 2.715, 21.734], [6.564, 7.015, 18.378], [5.838, 5.394, 19.673], [9.398, 7.962, 23.688], [2.96, 7.154, 16.57], [10.695, 2.711, 23.317], [2.784, 7.963, 22.216], [5.447, 2.711, 23.318], [6.918, 9.711, 21.926], [3.74, 0.099, 16.465], [5.017, 3.176, 18.334], [9.447, 6.21, 21.731], [1.026, 9.597, 18.484], [9.398, 0.964, 23.688], [10.695, 6.21, 23.316], [10.696, 9.71, 23.317], [8.032, 0.961, 22.213], [8.55, 4.149, 16.312], [4.555, 6.503, 17.792], [3.107, 2.425, 18.739], [0.846, 3.311, 18.694], [9.447, 9.71, 21.731], [4.149, 7.964, 23.692], [6.767, 3.674, 19.11], [2.6, 0.793, 20.01], [4.148, 4.468, 23.692], [2.782, 4.464, 22.217], [3.786, 6.035, 19.637], [8.611, 2.995, 18.025], [1.339, 4.461, 23.739], [4.148, 0.964, 23.691], [9.398, 4.463, 23.689], [1.67, 6.213, 21.928], [6.934, 4.85, 17.419], [9.449, 2.711, 21.73], [6.592, 7.96, 23.736], [10.257, 0.71, 18.457], [6.92, 2.711, 21.928], [7.398, 7.604, 16.671], [5.446, 9.71, 23.318], [10.506, 1.703, 16.596], [5.59, 10.232, 15.854], [6.591, 0.961, 23.739], [2.028, 6.177, 18.316], [1.669, 2.711, 21.929], [1.67, 9.713, 21.928], [8.033, 4.461, 22.213], [2.87, 3.938, 17.083], [2.782, 0.962, 22.217], [9.705, 6.334, 19.65], [3.094, 7.951, 20.145], [8.032, 7.962, 22.213], [4.158, 9.683, 19.599], [3.004, 4.274, 20.046], [2.064, 1.288, 17.208], [4.198, 9.712, 21.733], [5.446, 6.21, 23.317], [6.919, 6.211, 21.926], [4.198, 6.214, 21.732], [8.532, 4.43, 20.098], [2.996, 9.146, 17.913], [1.34, 7.962, 23.74], [8.486, 2.205, 15.683], [5.693, 8.603, 19.11], [9.562, 2.369, 19.64], [4.367, 6.373, 15.348], [7.879, 1.518, 20.038], [1.34, 0.96, 23.741], [10.63, 8.059, 19.239], [6.591, 4.46, 23.739], [8.075, 7.307, 19.694], [1.416, 6.085, 15.789], [7.472, 7.236, 13.673], [4.954, 4.42, 16.291], [9.9, 8.322, 14.147], [10.712, 3.65, 16.048], [0.24, 2.306, 12.168], [5.708, 8.251, 14.898], [10.657, 0.706, 15.011], [8.606, 8.831, 11.871], [2.91, 0.714, 14.602], [1.154, 4.667, 14.076], [7.772, 5.35, 13.631], [4.823, 2.319, 15.365], [9.59, 7.396, 16.266], [9.119, 5.656, 15.03], [4.426, 0.755, 18.285], [1.28, 9.593, 14.424], [2.851, 3.306, 13.856], [6.57, 0.088, 11.682], [1.261, 4.686, 17.472], [6.834, 1.202, 14.722], [0.662, 8.979, 16.64]]}, "notes_on_the_results": {"known_limit": "Where our DFT code holds a lanthanide's 4f shell in the core, it uses pslibrary's PAW files with an added f projector. That projector was set by agreement with VASP, so a repeat in VASP isn't wholly independent. "}, "run_times": ["melt and quench of 2 cells with the learned potential PET-MAD, 64 runs (165 atoms): 1,990 to 5,839 s each on 4 vCPUs (AMD EPYC, Intel Xeon).", "r²SCAN relaxation in our DFT code, 128 runs (165 atoms): 114 to 1,464 s each on 16 vCPUs (AMD EPYC, Intel Xeon).", "HSE06 single point in our DFT code, 4 runs (165 atoms): 517 to 882 s each on 16 vCPUs (AMD EPYC)."]}